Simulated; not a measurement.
{"formula": "Cu3Si", "space_group": "C2/m", "property": "relaxed structure and formation energy", "method": {"name": "r²SCAN", "program": "dft", "known_error": "On alloys and other crystals with few anions or none in our tests, it missed measured formation enthalpies by 0.05 eV per atom and volumes by 1.5% on average. Its competing phases and elements may have used one too. Put on one zero, their energies agreed within 0.13 meV per atom in nine of ten, but about one magnetic run in fifty ended in another state."}, "notes": ["A learned potential took the relaxation's first steps, and DFT finished it. No distortion of lower symmetry was looked for, except any that an order of spins or orbitals brings, so the crystal may be unstable against one.", "The hull is built from a list of measured and predicted phases of these elements, in the same method. Most of those were relaxed by a learned potential and then loosely by DFT, which in a few left the potential's cell as it was.", "In our tests the cohesive energies of 22 transition metals missed by 0.4 eV per atom on average, and a compound carries its elements' errors in proportion.", "The states at the Fermi level are averaged over about 0.1 eV.", "A label such as Cu1 counts that element's sites, in the structure's order.", "The formation energy is relative to fcc Cu and diamond Si."], "values": {"formation_energy_eV_per_atom": -0.001, "energy_above_hull_meV_per_atom": 75, "cohesive_energy_eV_per_atom": 4.09, "band_gap_eV": 0.0, "states_at_fermi_level_per_eV_per_atom": 0.24, "unenhanced_sommerfeld_coefficient_mJ_per_K2_per_mol_of_atoms": 0.57, "density_g_per_cm3": 7.79, "volume_Å3_per_atom": 11.66, "magnetic_order": "none", "dimensions_of_bonding": 3, "is_polar": false, "nearest_neighbours_Å": {"Cu–Si": 2.48, "Cu–Cu": 2.51}, "neighbours": {"Cu1": "8 Cu (2 at 2.51, 4 at 2.57 and 2 at 2.61 Å) and 4 Si at 2.54 Å [cuboctahedron]", "Cu2": "3 Si (2 at 2.48 and 1 at 2.57 Å) and 9 Cu at 2.51 to 2.61 Å [cuboctahedron]", "Si": "10 Cu (4 at 2.48, 4 at 2.54 and 2 at 2.57 Å) and 2 Si at 2.61 Å [cuboctahedron]"}, "lowest_mixture_of_other_formulas": [{"formula": "Cu4Si", "space_group": "P2_13", "share_of_atoms": 0.938, "formation_energy_eV_per_atom": -0.081, "structure_is_from": "our own calculations"}, {"formula": "Si", "share_of_atoms": 0.062}], "energy_above_that_mixture_meV_per_atom": 75}, "measured": ["Measured on Cu3Si (phase not stated): formation enthalpy -13.6 kJ/mol."], "structure": {"cell": {"a": 8.354, "b": 2.612, "c": 4.361, "beta": 101.47}, "sites": [["Cu", "2a", 0, 0, 0], ["Cu", "4i", 0.2438, 0, 0.7443], ["Si", "2d", 0, 0.5, 0.5]], "relaxed_in": "r²SCAN", "before_relaxation": {"source": "a calculated one from the Alexandria database", "space_group": "C2/m", "cell": {"a": 8.408, "b": 2.647, "c": 4.448, "beta": 100.88}, "sites": [["Cu", "2a", 0, 0, 0], ["Cu", "4i", 0.2446, 0, 0.7447], ["Si", "2d", 0, 0.5, 0.5]]}}, "notes_on_the_results": {"notes": ["Another structure of this formula, one built by analogy in space group Pmmn, lies 62 meV per atom below the crystal. That structure has a formation energy of −0.063 eV per atom and 11.6 Å³ per atom, and is listed with 8 atoms in its primitive cell. On its own mesh of k-points, that structure's gap is zero in r²SCAN.", "No lower state came from starting with parallel spins."]}, "run_times": {"relaxation_and_ground_state": ["The learned potential PET-MAD, first guess at the structure, which DFT may not use (4 atoms): 12 s on 4 vCPUs (AMD EPYC).", "r²SCAN single point, 4 runs (4 atoms): from 9 s (216 k-points, spin-polarised) to 14 s (756 k-points, spin-polarised, light settings) on 4 vCPUs (AMD EPYC), summing to 46 s.", "r²SCAN relaxation, 2 runs (4 atoms): 12 s (972 k-points, 10 steps) and 43 s (5,184 k-points, 6 steps) on 16 vCPUs (AMD EPYC).", "r²SCAN single point with band energies (4 atoms, 972 k-points, bands at 1,191 k-points): 7 s on 16 vCPUs (AMD EPYC).", "Together these used 20 vCPU-minutes."]}}